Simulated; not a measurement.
{"series": "RuH(PF3)2* → Ru(PF3)2* + H*, on the clean faces of conductors", "what_changes": "the face", "about": "These values are gathered from the members' own records, and the series may have further members that aren't given here. A pair of members is compared in the methods that have both. The methods disagree on it if two put it in opposite orders, each by more than any stated margin, and it's otherwise too close to tell if one is within that margin. Signs are counted likewise. A percentage is null where the mean size is within the margin. Agreement between methods doesn't show that they're right.", "quantities": [{"quantity": "the reaction's energy, in eV", "methods_and_checks": ["Plane-wave PAW DFT. rev-vdW-DF2 made the structures and vibrations, from starts that learned potentials proposed, and r²SCAN+rVV10, optB88-vdW and RPBE are single points on those structures. optB88-vdW is close kin to rev-vdW-DF2, so their agreement shows little, and RPBE has no dispersion, so it binds large fragments too weakly. A star marks what is adsorbed. Each fragment is alone in its cell on a clean face, where a film that grows is crowded and rough. Energies are electronic, with no zero-point energy unless they say so. Against 9 binding energies of H, O and small molecules on Ru, Rh and Ir, derived from measurements, the mean absolute error was 0.33 eV (29% of the mean size) in rev-vdW-DF2, 0.49 (43%) in r²SCAN+rVV10, 0.33 (29%) in optB88-vdW and 0.29 (25%) in RPBE. In rev-vdW-DF2, all of them were too strong. RPBE's error is mostly that of NH₃ and two alkanes, which it binds too weakly or not at all. In rev-vdW-DF2, 7 differences between them of over 0.2 eV (0.61 on average) were 25% off, and 100% had the right sign. So rev-vdW-DF2 missed our pass mark (0.2 eV and 25%, with differences under 50% off and 85% right in sign). Trends between faces are barely tested. No measured case had a halogen, a precursor or a large ligand, or was on Mo or a compound. In all 26 whole reactions that were checked against tabulated enthalpies (of metal halides, carbonyls and RuO₄), all four methods put the way from the gaseous precursor to the film too far uphill, by a mean 1.6 to 1.9 eV a molecule (47% to 57% of the mean size). Their spread doesn't show this error, and how it's shared among the steps is unknown."], "members": [{"member": "CsCl-type RuSi(110)", "rev-vdW-DF2": 0.27, "r²SCAN+rVV10": 0.31, "optB88-vdW": 0.25, "RPBE": 0.31}, {"member": "Ru(0001)", "note": "RuH(PF3)2* has a ligand that touches its Ru only by another atom than the usual P, which is 3.49 Å away. RuH(PF3)2* is 0.12 eV higher in rev-vdW-DF2 in the lowest pose found with no bond past the usual limit. Ru(PF3)2* has a ligand that touches its Ru only by another atom than the usual P, which is 3.06 Å away.", "r²SCAN+rVV10": -0.15, "optB88-vdW": -0.06, "RPBE": -0.06}, {"member": "RuAl(100)", "rev-vdW-DF2": 0.35, "r²SCAN+rVV10": 0.56, "optB88-vdW": 0.27, "RPBE": 0.27}, {"member": "RuAl(110)", "note": "Ru(PF3)2* has a pose 0.21 eV lower in rev-vdW-DF2 that counts as broken, though its Ru–F distance is only 2.61 Å, so its energy depends on where a bond is taken to end.", "rev-vdW-DF2": -0.31, "r²SCAN+rVV10": -0.34, "RPBE": -0.36}]}, {"quantity": "the barrier, as the rise from the reactants to the highest of them, the top and the products, in eV", "methods_and_checks": ["Plane-wave PAW DFT. rev-vdW-DF2 made the structures and vibrations, from starts that learned potentials proposed, and r²SCAN+rVV10, optB88-vdW and RPBE are single points on those structures. optB88-vdW is close kin to rev-vdW-DF2, so their agreement shows little, and RPBE has no dispersion, so it binds large fragments too weakly. A star marks what is adsorbed. Each fragment is alone in its cell on a clean face, where a film that grows is crowded and rough. Energies are electronic, with no zero-point energy unless they say so. Against 15 barriers of small molecules on Ru, Rh, Ir and NiAl, derived from measurements (three are those of functionals that match molecular beams, one of them RPBE), the mean absolute error was 0.41 eV (46% of the mean size) in rev-vdW-DF2, 0.50 (55%) in r²SCAN+rVV10, 0.35 (39%) in optB88-vdW and 0.16 (18%) in RPBE. On average rev-vdW-DF2 put the 7 from the gas 0.56 eV (77%) too low, the 5 splittings on the surface 0.29 eV (31%) too low and the 3 recombinations 0.28 eV (22%) too high. In rev-vdW-DF2, 29 differences between them of over 0.2 eV (0.87 on average) were 58% off, and 86% had the right sign. So rev-vdW-DF2 missed our pass mark (0.2 eV and 25%, with differences under 50% off and 85% right in sign). RPBE met it. Trends between faces are barely tested. No measured case had a halogen, a precursor or a large ligand, or was on Mo or a silicide. In all 26 whole reactions that were checked against tabulated enthalpies (of metal halides, carbonyls and RuO₄), all four methods put the way from the gaseous precursor to the film too far uphill, by a mean 1.6 to 1.9 eV a molecule (47% to 57% of the mean size). Their spread doesn't show this error, and how it's shared among the steps is unknown."], "members": [{"member": "CsCl-type RuSi(110)", "rev-vdW-DF2": 0.59, "r²SCAN+rVV10": 0.66, "optB88-vdW": 0.61, "RPBE": 0.62}, {"member": "Ru(0001)", "note": "RuH(PF3)2* has a ligand that touches its Ru only by another atom than the usual P, which is 3.49 Å away. RuH(PF3)2* is 0.12 eV higher in rev-vdW-DF2 in the lowest pose found with no bond past the usual limit. Ru(PF3)2* has a ligand that touches its Ru only by another atom than the usual P, which is 3.06 Å away.", "r²SCAN+rVV10": 0.37, "optB88-vdW": 0.28, "RPBE": 0.13}, {"member": "RuAl(100)", "rev-vdW-DF2": 0.88, "r²SCAN+rVV10": 0.86, "optB88-vdW": 0.93, "RPBE": 0.92}, {"member": "RuAl(110)", "note": "Ru(PF3)2* has a pose 0.21 eV lower in rev-vdW-DF2 that counts as broken, though its Ru–F distance is only 2.61 Å, so its energy depends on where a bond is taken to end. On a rigid slab the saddle has no imaginary mode, so its lowest one is left out of the rates.", "rev-vdW-DF2": 0.04, "r²SCAN+rVV10": 0.04, "optB88-vdW": 0.05, "RPBE": 0.0}]}]}